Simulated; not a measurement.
{"formula": "Ba4As2O", "space_group": "I4/mmm", "property": "electric field gradients and quadrupole couplings", "method": {"name": "r²SCAN+rVV10", "program": "dft", "known_error": "In our tests on 74 crystals, 83 quadrupole couplings of various elements lay typically 10% from the measured ones, and within 25% four times in five, though small ones can be far off."}, "notes": ["The gradients are for atoms at rest. Vzz is the tensor's principal value of largest size. A coupling is the size of eQVzz/h, for the isotope's tabulated quadrupole moment Q (Stone, IAEA, INDC(NDS)-0833, 2021). A site's number counts its element's sites in the structure's order."], "caution": "The crystal's structure or ground state is in some doubt; see the notes after the results.", "values": {"sites": {"Ba1": {"Vzz_1e21_V_per_m2": -20.8, "asymmetry": 0.09, "isotope": "137Ba", "quadrupole_coupling_size_MHz": 119, "highest_NQR_line_MHz": 59.4}, "Ba2": {"Vzz_1e21_V_per_m2": -5.71, "asymmetry": 0.0, "isotope": "137Ba", "quadrupole_coupling_size_MHz": 32.6, "highest_NQR_line_MHz": 16.3}, "As": {"Vzz_1e21_V_per_m2": -6.35, "asymmetry": 0.0, "Vzz_axis": "along c (towards a neighbouring Ba)", "isotope": "75As", "quadrupole_coupling_size_MHz": 47.7, "highest_NQR_line_MHz": 23.9}, "O": {"Vzz_1e21_V_per_m2": 5.29, "asymmetry": 0.0, "isotope": "17O", "quadrupole_coupling_size_MHz": 3.28, "highest_NQR_line_MHz": 0.983}}}, "structure": {"cell": {"a": 5.134, "c": 17.242}, "sites": [["Ba", "4c", 0, 0.5, 0], ["Ba", "4e", 0, 0, 0.175], ["As", "4e", 0, 0, 0.364], ["O", "2a", 0, 0, 0]], "relaxed_in": "r²SCAN+rVV10", "starting_structure": "a calculated one from the Materials Project"}, "ground_state": {"method": "r²SCAN+rVV10", "program": "dft", "energy_above_hull_meV_per_atom": 0, "magnetic_order": "none"}, "notes_on_the_results": {"notes": ["By Löwdin's projections, As's p orbital along the axis of Vzz holds 1.38 electrons, and the two across it 1.34 each on average. These counts move charge from anions to cations, so they compare only between sites with like neighbours, and to about 0.03 electron. So small an imbalance says little about the gradient.", "The remaining notes are on the crystal's structure and ground state.", "At its size, the gap in r²SCAN+rVV10 is typically 20 to 40% too narrow, by our tests, and can be under half the real one."]}, "run_times": {"this_property": ["r²SCAN+rVV10 single point with electric field gradients (7 atoms, 200 k-points): 16 s on 4 vCPUs (AMD EPYC).", "r²SCAN+rVV10 single point (7 atoms, 200 k-points): 19 s on 4 vCPUs (AMD EPYC).", "Together these used 2.3 vCPU-minutes."]}}